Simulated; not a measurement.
{"material": "amorphous BeSiO₃ on GaN", "family": "amorphous insulators on GaN and silicon carbide", "design": {"channel": "GaN", "host": "Si", "guest": "Be", "share": 0.5, "nitrogen": 0}, "what": "one cell of amorphous BeSiO₃", "formula": "Be26O78Si26", "method": "Quenched from the melt with the learned potential PET-MAD, which also gave the vibrations, and relaxed with its cell in r²SCAN (our DFT code). The gap with vibrations is from one snapshot, so its difference from the gap at rest is noisy. A gap is at Γ. It passes over one filled level for every 20 anions, and up to as many empty ones that are spread over fewer than ten atoms. The optical permittivity is from r²SCAN in VASP.", "check_against_measurements": {"summary": "Barriers for holes were compared with 18 photoemission values from three groups, mostly of simple oxides on GaN. A change of insulator within one group's values was 0.63 eV off, against 1.03 eV for predicting no change, but among the metal oxides alone it was hardly better than predicting no change. Barriers for electrons failed the same check (1.6 eV off, no better than no change), and oxynitrides, the interface's own dipole and the other properties are unchecked.", "properties": {"barrier for holes": {"bar": "missed, with an error in a change of 0.63 eV, where 0.5 was allowed and predicting no change gives 1.03", "least_change_taken_as_resolved": "0.65 eV"}}, "failed": {"barrier for electrons": "an error in a change of 1.63 eV, against a bar of 0.50 and 1.60 for predicting no change"}}, "known_limit": "Against 12 measured cases on GaN and SiC, ten of this method's conduction edges were within about 0.8 eV, as often high as low. MgO's was about 3 eV too low, and that of an oxide of Al and Ti 1.5 eV too high. So a change in the barrier for electrons between insulators was no better than predicting none.", "caveats": ["By our own rule, a cell is partly crystallised if its cations' strongest Bragg peak is over half a perfect crystal's. Glassy ones have 0.15 to 0.4 of it, and some lie between.", "The hybrid's gaps of these glasses can miss those of real films by about 2 eV either way. Silica's is 9.9 eV against a measured 8.9 (Afanas'ev and Stesmans, 2000), and MgO's barriers on GaN are 2.3 eV for holes and 0.1 for electrons, against a measured 1.2 and 2.8 (Supardan and colleagues, 2019)."], "quench_ps": 14.4, "partly_crystallised": false, "density_g_cm3": 2.312, "optical_permittivity_zz": 2.337, "gap_ev": {"r2scan": 5.47, "hse06": 6.609, "dielectric_dependent_pbe0": 9.184, "dielectric_dependent_pbe0_with_vibrations": 8.999}, "cations": {"Be": {"anions_around": 3.308, "median_bond_angstrom": 1.579}, "Si": {"anions_around": 4.0, "median_bond_angstrom": 1.625}}, "largest_force_left_ev_angstrom": 0.041, "structure_from_learned_potential": {"lattice_angstrom": [[11.722, 0.0, 0.0], [0.0, 11.722, 0.0], [0.0, 0.0, 11.722]], "sites_fractional": [["O", 0.3881, 0.2392, 0.8551], ["O", 0.0675, 0.0992, 0.0658], ["O", 0.4124, 0.7265, 0.2241], ["O", 0.9764, 0.4524, 0.8025], ["Be", 0.6347, 0.2203, 0.3971], ["O", 0.2168, 0.9358, 0.6114], ["O", 0.3442, 0.918, 0.2874], ["O", 0.3421, 0.0638, 0.9297], ["O", 0.3816, 0.8658, 0.8603], ["Be", 0.2144, 0.6027, 0.6099], ["Si", 0.1368, 0.2217, 0.1007], ["Si", 0.1511, 0.1971, 0.3538], ["Si", 0.9092, 0.5916, 0.1377], ["Si", 0.494, 0.3558, 0.5457], ["Be", 0.4168, 0.7413, 0.5976], ["Be", 0.5096, 0.0717, 0.6153], ["O", 0.3415, 0.6387, 0.6535], ["O", 0.1047, 0.2519, 0.2316], ["Be", 0.8698, 0.3457, 0.1401], ["Be", 0.3563, 0.6073, 0.0058], ["O", 0.765, 0.7708, 0.6613], ["O", 0.1884, 0.5178, 0.5025], ["O", 0.3239, 0.6425, 0.8898], ["O", 0.0536, 0.2959, 0.0153], ["Be", 0.7315, 0.4085, 0.5288], ["Si", 0.507, 0.2029, 0.1892], ["O", 0.6616, 0.0809, 0.3773], ["O", 0.568, 0.9075, 0.2311], ["O", 0.8109, 0.9943, 0.7736], ["O", 0.4078, 0.0747, 0.5263], ["O", 0.058, 0.1176, 0.4224], ["Be", 0.8227, 0.3042, 0.3645], ["O", 0.3753, 0.4137, 0.524], ["O", 0.1773, 0.5559, 0.7379], ["Si", 0.9288, 0.1503, 0.4514], ["Si", 0.2153, 0.958, 0.2983], ["O", 0.848, 0.0555, 0.5093], ["Si", 0.4883, 0.897, 0.7755], ["O", 0.6113, 0.8964, 0.84], ["O", 0.231, 0.0937, 0.3112], ["Be", 0.3373, 0.1885, 0.9673], ["Si", 0.9143, 0.0845, 0.7705], ["O", 0.1457, 0.715, 0.5376], ["O", 0.3536, 0.5119, 0.2525], ["O", 0.626, 0.2578, 0.2536], ["O", 0.7915, 0.5857, 0.7905], ["Be", 0.8698, 0.2883, 0.6236], ["O", 0.6152, 0.6836, 0.509], ["Si", 0.3142, 0.5755, 0.7743], ["O", 0.2024, 0.6591, 0.3213], ["O", 0.0311, 0.0412, 0.724], ["O", 0.4615, 0.0313, 0.7359], ["Si", 0.6711, 0.3817, 0.2068], ["O", 0.5567, 0.1327, 0.0825], ["Si", 0.4413, 0.8654, 0.2066], ["O", 0.1603, 0.8906, 0.4046], ["O", 0.8711, 0.2171, 0.1106], ["Be", 0.3122, 0.0394, 0.6084], ["O", 0.9182, 0.456, 0.0833], ["O", 0.7827, 0.0166, 0.1982], ["Be", 0.8393, 0.1349, 0.2115], ["Be", 0.9224, 0.7674, 0.9776], ["O", 0.7714, 0.5221, 0.4554], ["O", 0.1117, 0.5159, 0.961], ["O", 0.8523, 0.2, 0.7173], ["O", 0.857, 0.6798, 0.0518], ["O", 0.501, 0.2999, 0.6747], ["Si", 0.0816, 0.9562, 0.0685], ["Be", 0.2568, 0.4007, 0.4791], ["O", 0.8018, 0.3799, 0.2531], ["O", 0.6357, 0.0824, 0.5988], ["Be", 0.4384, 0.145, 0.4176], ["Si", 0.1276, 0.6193, 0.431], ["O", 0.2077, 0.2937, 0.427], ["O", 0.2583, 0.1058, 0.7105], ["O", 0.8431, 0.5985, 0.2576], ["Si", 0.7448, 0.9157, 0.8649], ["Si", 0.4546, 0.4619, 0.1697], ["O", 0.7368, 0.9869, 0.9882], ["Be", 0.6429, 0.5631, 0.4915], ["Be", 0.0225, 0.4235, 0.0024], ["Be", 0.8114, 0.2273, 0.8471], ["O", 0.3969, 0.8946, 0.0772], ["O", 0.559, 0.3833, 0.8793], ["O", 0.492, 0.8127, 0.6722], ["O", 0.3737, 0.4526, 0.7828], ["Si", 0.4541, 0.3441, 0.7966], ["O", 0.0563, 0.7318, 0.9631], ["O", 0.3496, 0.7919, 0.4982], ["O", 0.1855, 0.9212, 0.983], ["Be", 0.8259, 0.9633, 0.0857], ["Si", 0.2238, 0.8362, 0.514], ["O", 0.265, 0.2254, 0.0653], ["Be", 0.663, 0.9919, 0.2668], ["Si", 0.3248, 0.9323, 0.967], ["O", 0.9965, 0.5895, 0.4111], ["O", 0.58, 0.4797, 0.2356], ["O", 0.5983, 0.4491, 0.541], ["Si", 0.3054, 0.6406, 0.2313], ["O", 0.0466, 0.6122, 0.1547], ["Si", 0.7215, 0.7691, 0.5328], ["O", 0.9348, 0.2717, 0.5148], ["O", 0.8217, 0.8002, 0.8771], ["O", 0.7284, 0.2984, 0.4518], ["O", 0.9135, 0.1481, 0.8976], ["O", 0.7875, 0.3676, 0.8658], ["O", 0.1288, 0.9269, 0.1943], ["O", 0.6873, 0.3766, 0.0685], ["O", 0.2506, 0.6463, 0.0952], ["Be", 0.6552, 0.0994, 0.0036], ["Be", 0.154, 0.0282, 0.6939], ["Be", 0.0864, 0.5157, 0.8237], ["O", 0.6922, 0.1989, 0.919], ["Si", 0.6702, 0.3354, 0.9384], ["O", 0.446, 0.5311, 0.0536], ["O", 0.4496, 0.3248, 0.1493], ["O", 0.4448, 0.1356, 0.2866], ["O", 0.8113, 0.4051, 0.6475], ["O", 0.6899, 0.8942, 0.4851], ["O", 0.8743, 0.1869, 0.3269], ["O", 0.8282, 0.7333, 0.4458], ["O", 0.9494, 0.9135, 0.0481], ["Be", 0.3599, 0.1082, 0.797], ["Be", 0.9601, 0.1859, 0.0134], ["O", 0.5157, 0.252, 0.4547], ["Si", 0.843, 0.4646, 0.7714], ["Be", 0.7928, 0.7134, 0.7715], ["Si", 0.8595, 0.6115, 0.3941], ["Si", 0.7095, 0.028, 0.4997], ["Si", 0.1167, 0.6366, 0.0374]]}, "structure_after_r2scan": {"lattice_angstrom": [[11.497, -0.087, 0.078], [-0.087, 11.795, -0.056], [0.078, -0.056, 11.719]], "sites_fractional": [["O", 0.3893, 0.2365, 0.8606], ["O", 0.0653, 0.0979, 0.0685], ["O", 0.417, 0.7247, 0.2218], ["O", 0.9823, 0.4546, 0.7908], ["Be", 0.6345, 0.2232, 0.3984], ["O", 0.2286, 0.9302, 0.6165], ["O", 0.3384, 0.9159, 0.2707], ["O", 0.3481, 0.0596, 0.9349], ["O", 0.3698, 0.866, 0.8502], ["Be", 0.2265, 0.6027, 0.6049], ["Si", 0.138, 0.22, 0.102], ["Si", 0.1526, 0.196, 0.3492], ["Si", 0.9077, 0.5914, 0.137], ["Si", 0.4887, 0.3545, 0.5506], ["Be", 0.4467, 0.7349, 0.5778], ["Be", 0.5113, 0.0838, 0.6191], ["O", 0.3597, 0.6325, 0.6442], ["O", 0.1022, 0.2541, 0.2317], ["Be", 0.8736, 0.3457, 0.141], ["Be", 0.3657, 0.6057, 0.0021], ["O", 0.7563, 0.7626, 0.661], ["O", 0.1867, 0.5191, 0.4957], ["O", 0.3454, 0.6409, 0.8837], ["O", 0.0582, 0.295, 0.0153], ["Be", 0.7297, 0.4126, 0.5312], ["Si", 0.5033, 0.2038, 0.1923], ["O", 0.659, 0.0821, 0.3795], ["O", 0.5698, 0.9083, 0.2296], ["O", 0.8062, 0.9921, 0.7743], ["O", 0.4088, 0.0793, 0.5301], ["O", 0.0596, 0.1159, 0.4204], ["Be", 0.824, 0.3064, 0.3627], ["O", 0.3683, 0.4111, 0.5333], ["O", 0.1867, 0.5618, 0.7345], ["Si", 0.9293, 0.1502, 0.4509], ["Si", 0.2103, 0.9567, 0.2966], ["O", 0.8478, 0.0522, 0.5059], ["Si", 0.4838, 0.8976, 0.7709], ["O", 0.6035, 0.8955, 0.8435], ["O", 0.2277, 0.0924, 0.299], ["Be", 0.3465, 0.1828, 0.9748], ["Si", 0.9132, 0.0818, 0.7694], ["O", 0.1571, 0.7157, 0.5393], ["O", 0.3484, 0.5135, 0.2524], ["O", 0.6268, 0.2574, 0.2535], ["O", 0.7917, 0.5836, 0.792], ["Be", 0.8687, 0.2866, 0.6251], ["O", 0.5914, 0.6851, 0.5165], ["Si", 0.3277, 0.5755, 0.7674], ["O", 0.1994, 0.6643, 0.3182], ["O", 0.0289, 0.033, 0.7199], ["O", 0.4604, 0.0326, 0.7351], ["Si", 0.6711, 0.3821, 0.208], ["O", 0.549, 0.1358, 0.0814], ["Si", 0.4434, 0.8619, 0.1993], ["O", 0.1678, 0.8935, 0.4109], ["O", 0.87, 0.2186, 0.1102], ["Be", 0.3192, 0.0374, 0.6183], ["O", 0.9215, 0.4558, 0.0837], ["O", 0.7827, 0.0195, 0.1985], ["Be", 0.8398, 0.1376, 0.2114], ["Be", 0.9191, 0.7643, 0.9762], ["O", 0.7636, 0.5313, 0.4618], ["O", 0.1156, 0.5164, 0.9573], ["O", 0.853, 0.1976, 0.7182], ["O", 0.8532, 0.6766, 0.0517], ["O", 0.4979, 0.292, 0.6755], ["Si", 0.0768, 0.9556, 0.0736], ["Be", 0.2531, 0.4011, 0.4773], ["O", 0.8044, 0.3815, 0.2535], ["O", 0.6396, 0.0967, 0.6007], ["Be", 0.4363, 0.1474, 0.4206], ["Si", 0.1275, 0.6246, 0.4319], ["O", 0.2133, 0.2916, 0.4217], ["O", 0.2562, 0.1029, 0.7181], ["O", 0.8418, 0.5988, 0.259], ["Si", 0.7395, 0.9142, 0.8671], ["Si", 0.4536, 0.4621, 0.1728], ["O", 0.732, 0.9878, 0.9895], ["Be", 0.6322, 0.5651, 0.5007], ["Be", 0.0299, 0.4224, 0.0055], ["Be", 0.814, 0.2269, 0.8476], ["O", 0.4065, 0.8824, 0.0663], ["O", 0.5622, 0.3833, 0.8768], ["O", 0.4963, 0.8188, 0.665], ["O", 0.3736, 0.4476, 0.7811], ["Si", 0.4538, 0.3409, 0.7982], ["O", 0.056, 0.7297, 0.9585], ["O", 0.3639, 0.7898, 0.4885], ["O", 0.1854, 0.9193, 0.992], ["Be", 0.8213, 0.963, 0.0857], ["Si", 0.2384, 0.8357, 0.5138], ["O", 0.2699, 0.2204, 0.0704], ["Be", 0.6622, 0.9952, 0.2677], ["Si", 0.3259, 0.9279, 0.9659], ["O", 0.9902, 0.6059, 0.4197], ["O", 0.5801, 0.4795, 0.2404], ["O", 0.5935, 0.4501, 0.5498], ["Si", 0.3046, 0.6418, 0.2279], ["O", 0.0472, 0.6156, 0.1517], ["Si", 0.705, 0.7725, 0.5367], ["O", 0.938, 0.2686, 0.5182], ["O", 0.8156, 0.7988, 0.8776], ["O", 0.7289, 0.305, 0.4512], ["O", 0.9153, 0.1462, 0.8968], ["O", 0.7937, 0.3671, 0.8671], ["O", 0.1127, 0.9238, 0.2017], ["O", 0.6861, 0.3777, 0.0694], ["O", 0.2545, 0.6474, 0.0898], ["Be", 0.6509, 0.1008, 0.0033], ["Be", 0.1554, 0.0205, 0.6952], ["Be", 0.0932, 0.5171, 0.8185], ["O", 0.6917, 0.1998, 0.9202], ["Si", 0.6722, 0.336, 0.939], ["O", 0.4491, 0.5266, 0.055], ["O", 0.446, 0.3253, 0.1571], ["O", 0.4426, 0.1349, 0.2904], ["O", 0.8088, 0.4027, 0.648], ["O", 0.6741, 0.8988, 0.4978], ["O", 0.8744, 0.1894, 0.3278], ["O", 0.8057, 0.7403, 0.4387], ["O", 0.9441, 0.9109, 0.0465], ["Be", 0.3586, 0.107, 0.803], ["Be", 0.9602, 0.1849, 0.0129], ["O", 0.5131, 0.2565, 0.4543], ["Si", 0.8457, 0.4645, 0.7696], ["Be", 0.7869, 0.7102, 0.7727], ["Si", 0.8515, 0.6198, 0.3952], ["Si", 0.7056, 0.0312, 0.5016], ["Si", 0.1185, 0.6378, 0.0329]]}, "run_times": ["r²SCAN and HSE06 on the channel's crystal in our DFT code (4 atoms): 11 s on 16 vCPUs (Intel Xeon).", "melt, quench and vibrations of the glass with PET-MAD, 6 runs (130 atoms): 3,384 to 3,526 s each on 4 vCPUs (AMD EPYC).", "r²SCAN relaxation of the glass in our DFT code, 6 runs (130 atoms): 120 to 765 s each on 16 vCPUs (AMD EPYC, Intel Xeon).", "levels of the glass in our DFT code, once with HSE06 and twice with dielectric-dependent PBE0, 6 runs (130 atoms): 273 to 659 s each on 16 vCPUs (AMD EPYC, Intel Xeon).", "melt and quench of the insulator on the channel with PET-MAD, 10 runs (312 atoms): 750 to 2,808 s each on 16 vCPUs (AMD EPYC, Intel Xeon).", "r²SCAN relaxation of the stack in our DFT code, 10 runs (402 atoms): 304 to 641 s each on 16 vCPUs (AMD EPYC, Intel Xeon)."]}